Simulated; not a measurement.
{"formula": "Mn3WO6", "space_group": "R-3", "property": "Bader charges", "method": {"name": "r²SCAN+U (U = 1.7 eV on Mn and 3 eV on W), with Bader's analysis of the density", "program": "our DFT code", "known_error": "In our tests on over 100 crystals, our DFT code's and VASP's mean charges of an element differed by 0.01 e in the median, and by about 0.3 e at most, in perchlorates, where our DFT code's match a calculation with all the electrons."}, "notes": ["A Bader charge is not an oxidation state: in a salt it's usually smaller, and in an alloy it also counts how the atoms share the space.", "Our own script averages the atoms' charges, and gives any maximum of the density on a bond between two like atoms of a non-metal or metalloid to those atoms.", "The values leave out spin–orbit coupling.", "The remaining notes are on the crystal's structure and ground state.", "In our tests on oxides of divalent Mn or Ni, the gap in r²SCAN with a U was mostly too narrow, by up to 1.8 eV.", "With spin–orbit coupling a gap in r²SCAN+U is usually too narrow, so it needn't be nearer the real one than the gap without.", "r²SCAN+U can choose the wrong magnetic order, or give one to a crystal that really has none."], "caution": "The crystal's structure or ground state is in some doubt; see the notes after the results.", "structure": {"cell": {"a": 8.892, "c": 10.504}, "sites": [["Mn", "18f", 0.0389, 0.2683, 0.2109], ["W", "3a", 0, 0, 0], ["W", "3b", 0, 0, 0.5], ["O", "18f", 0.0193, 0.1817, 0.8897], ["O", "18f", 0.0265, 0.1932, 0.3999]], "relaxed_in": "r²SCAN+U (U = 1.7 eV on Mn and 3 eV on W)", "starting_structure": "a measured one from the Crystallography Open Database"}, "values": {"mean_charges_e": {"Mn": 1.57, "W": 3.2, "O": -1.32}, "mean_basin_volumes_Å3": {"Mn": 10.4, "W": 8.4, "O": 13.4}}, "ground_state": {"method": "r²SCAN+U", "program": "our DFT code", "energy_above_hull_meV_per_atom": 14, "magnetic_order": "antiferromagnetic"}, "notes_on_the_results": {"notes": ["The remaining notes are on the crystal's structure and ground state.", "The ground state's band edges weren't searched for again with spin–orbit coupling, so its gap with that may be too wide."]}, "run_times": {"this_property": ["Our DFT code, r²SCAN+U single point with Bader charges (40 atoms, 108 k-points, spin-polarised): 2.2 min on 16 vCPUs (AMD EPYC)."]}}